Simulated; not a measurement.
{"formula": "Na3TiP3O9N", "space_group": "P1", "property": "effective masses", "method": {"name": "r²SCAN+U without spin–orbit coupling or phonons, as the bare bands' conductivity masses, averaged over each edge's carriers at 300 K", "program": "The DFT code and BoltzTraP2 26.3.1"}, "notes": ["A carrier's mass is the harmonic mean over directions.", "The distance to the next band is the least at one k-point, among the states within 0.1 eV of the edge.", "A density-of-states mass is that of one band with both spins which would hold as many carriers.", "The moments are held in their order, which a real crystal may have lost at 300 K. Another order, even of nearly the same energy, can halve or double a heavy mass.", "Values are capped at 50 mₑ. A heavier mass is only rough, and the interpolation's noise can make it far too light.", "These masses can depend strongly on the U, and with the same U two codes differed by a quarter in one of our tests. Real carriers in such a crystal may hop as small polarons, which are left out.", "Coordinates of k are in the reciprocal axes of the conventional cell.", "The remaining notes are on the crystal's structure and ground state.", "r²SCAN+U can choose the wrong magnetic order, or give one to a crystal that really has none.", "A U can give moments to a compound with one d electron that really has none, as it does the metal SrVO₃, and VO₂, whose ions really pair.", "With a U, an order of the d orbitals can distort a crystal far more than it really does."], "caution": "Some of these results are doubtful; see the notes after them.", "structure": {"cell": {"a": 9.471, "b": 9.537, "c": 9.575, "alpha": 89.87, "beta": 89.8, "gamma": 89.92}, "sites": [["Na", "1a", 0, 0, 0], ["Na", "1a", 0.0124, 0.4884, 0.4974], ["Na", "1a", 0.108, 0.6011, 0.1005], ["Na", "1a", 0.2058, 0.8002, 0.7988], ["Na", "1a", 0.3053, 0.2982, 0.1848], ["Na", "1a", 0.4023, 0.1006, 0.8837], ["Na", "1a", 0.4975, 0.9873, 0.4884], ["Na", "1a", 0.5097, 0.5021, 0.9897], ["Na", "1a", 0.6087, 0.3842, 0.3879], ["Na", "1a", 0.7059, 0.1874, 0.6834], ["Na", "1a", 0.8041, 0.6882, 0.3003], ["Na", "1a", 0.898, 0.8865, 0.5984], ["Ti", "1a", 0.0856, 0.0748, 0.4161], ["Ti", "1a", 0.424, 0.5747, 0.5721], ["Ti", "1a", 0.5865, 0.9143, 0.072], ["Ti", "1a", 0.9229, 0.4139, 0.9138], ["P", "1a", 0.092, 0.157, 0.7427], ["P", "1a", 0.1675, 0.747, 0.4027], ["P", "1a", 0.2516, 0.4051, 0.824], ["P", "1a", 0.2568, 0.9062, 0.1576], ["P", "1a", 0.3402, 0.2455, 0.5798], ["P", "1a", 0.4161, 0.6584, 0.2451], ["P", "1a", 0.5899, 0.8272, 0.744], ["P", "1a", 0.6704, 0.2418, 0.0821], ["P", "1a", 0.7536, 0.5792, 0.6577], ["P", "1a", 0.7553, 0.078, 0.3271], ["P", "1a", 0.8383, 0.741, 0.9024], ["P", "1a", 0.9178, 0.3253, 0.2415], ["O", "1a", 0.0005, 0.3663, 0.1113], ["O", "1a", 0.0098, 0.1147, 0.6123], ["O", "1a", 0.0229, 0.2615, 0.3467], ["O", "1a", 0.0482, 0.6865, 0.3191], ["O", "1a", 0.1175, 0.4823, 0.8701], ["O", "1a", 0.1284, 0.8808, 0.4826], ["O", "1a", 0.1543, 0.0136, 0.2183], ["O", "1a", 0.1789, 0.0405, 0.8051], ["O", "1a", 0.1914, 0.8235, 0.041], ["O", "1a", 0.2261, 0.6406, 0.5065], ["O", "1a", 0.2821, 0.1375, 0.4767], ["O", "1a", 0.3237, 0.3271, 0.9401], ["O", "1a", 0.332, 0.5411, 0.1819], ["O", "1a", 0.3507, 0.5152, 0.7588], ["O", "1a", 0.3757, 0.3778, 0.4981], ["O", "1a", 0.3922, 0.9833, 0.1146], ["O", "1a", 0.4595, 0.1849, 0.664], ["O", "1a", 0.4828, 0.7694, 0.6392], ["O", "1a", 0.4943, 0.6169, 0.3792], ["O", "1a", 0.5096, 0.8658, 0.8765], ["O", "1a", 0.5241, 0.7172, 0.1418], ["O", "1a", 0.5524, 0.3089, 0.1634], ["O", "1a", 0.6207, 0.5005, 0.6138], ["O", "1a", 0.6275, 0.1123, 0.9996], ["O", "1a", 0.6507, 0.9718, 0.2669], ["O", "1a", 0.6749, 0.9443, 0.6802], ["O", "1a", 0.6887, 0.1617, 0.443], ["O", "1a", 0.7353, 0.3474, 0.9781], ["O", "1a", 0.7738, 0.8465, 0.0063], ["O", "1a", 0.8213, 0.6626, 0.5419], ["O", "1a", 0.8352, 0.4422, 0.3081], ["O", "1a", 0.8565, 0.4712, 0.7186], ["O", "1a", 0.8809, 0.6112, 0.9856], ["O", "1a", 0.8886, 0.999, 0.3673], ["O", "1a", 0.9567, 0.8071, 0.8211], ["O", "1a", 0.9883, 0.2171, 0.8496], ["N", "1a", 0.2041, 0.2917, 0.6933], ["N", "1a", 0.3035, 0.7932, 0.291], ["N", "1a", 0.7044, 0.6922, 0.7906], ["N", "1a", 0.8036, 0.1924, 0.1939]], "relaxed_in": "r²SCAN+U (U = 1.4 eV on Ti)", "starting_structure": "a measured one from the Crystallography Open Database"}, "values": {"electron_mass_mₑ": 48, "electron_masses_by_direction_mₑ": {"at 12° from [110]": 34, "at 12° from [1−10]": 35, "at 3° from c": "over 50"}, "electron_density_of_states_mass_mₑ": 11, "effective_density_of_conduction_states_at_300_K_per_cm3": 9e+20, "conduction_bottom_at": "zone-boundary point k = (0, 0, 0.5)", "distance_to_the_next_conduction_band_of_its_spin_eV": 0.0, "distance_to_the_conduction_bottom_of_the_other_spin_eV": 0.63, "hole_mass_mₑ": "over 50", "hole_masses_by_direction_mₑ": {"at 17° from [1−10]": "over 50", "at 17° from the normal to the ab plane": "over 50", "at 5° from [110]": "over 50"}, "hole_density_of_states_mass_mₑ": 15, "effective_density_of_valence_states_at_300_K_per_cm3": 1.5e+21, "valence_top_at": "Γ", "distance_to_the_next_valence_band_of_its_spin_eV": 0.0, "distance_to_the_valence_top_of_the_other_spin_eV": 2.47}, "ground_state": {"method": "r²SCAN+U", "program": "dft", "energy_above_hull_meV_per_atom": 0, "magnetic_order": "ferromagnetic", "kind_of_order_is_decided_in_this_method": false}, "notes_on_the_results": {"notes": ["The conduction band comes within 0.02 eV of its bottom at Γ too.", "Electrons, whose edge lies at the zone-boundary point k = (0, 0, 0.5): 33.8 mₑ at 12° from [110], 35.0 at 12° from [1−10] and 260 at 3° from c, with a harmonic mean of 48.3. Their band comes within 0.02 eV of that edge at Γ, where the gap counts as direct. Their density-of-states mass, that of one band with both spins which would hold as many carriers as all their valleys do, is 10.8 mₑ. At the edge's own wavevector, the next band of its spin lies 0.03 eV higher. Among the states within 0.1 eV of the edge, that vertical distance falls to zero. The other spin's edge lies about 0.63 eV higher.", "Holes, whose edge lies at Γ: 210 mₑ at 17° from [1−10], 480 at 17° from the normal to the ab plane and 1000 at 5° from [110], with a harmonic mean of 380. Their density-of-states mass, that of one band with both spins which would hold as many carriers as all their valleys do, is 15.1 mₑ. At the edge's own wavevector, the next band of its spin lies 0.03 eV lower. Among the states within 0.1 eV of the edge, that vertical distance falls to zero. The other spin's edge lies about 2.47 eV lower.", "A check of the slopes at some points suggests that the interpolation makes the holes about 13% too heavy.", "The remaining notes are on the crystal's structure and ground state.", "The crystal's relaxation began in space group P2_13 with 68 atoms in the primitive cell, and didn't keep that symmetry.", "The magnetic order is undecided, since the lowest states are too close to rank with confidence.", "The gap depends on the order: in r²SCAN+U and on the same k-points, another state, with opposed spins and no net moment, has a gap that is 0.05 eV wider."], "on_the_method": {"known_error": "We have no test on magnets or on bands as narrow as its electrons' and holes', whose masses depend strongly on the functional and the U, and whose real carriers often hop as small polarons."}}, "run_times": {"this_property": ["r²SCAN+U single point with band energies, 5 runs (68 atoms, 48 k-points, spin-polarised): from 2.0 min (bands at 2 k-points) to 14 min (bands at 320 k-points) on 16 vCPUs (AMD EPYC), summing to 37 min.", "BoltzTraP2, band interpolation and Boltzmann transport (68 atoms, 12 bands, 88 irreducible k-points): 4 s on 4 vCPUs (AMD EPYC).", "Together these used 9.8 vCPU-hours."]}}